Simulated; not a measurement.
{"title": "HF replacing OH on (*Ge)(*GeH)(*Si)Si(OH), with a second HF as the proton's relay, on Si₀.₅Ge₀.₅(100), with OH on each dimer's Si and H on its Ge, on alternate sides of the row, at site 2", "sort": "exchange of an end group", "process": "chemical etching, by neutral molecules or atoms in a vacuum, with no ions, light or solvent", "equation": "(*Ge)(*GeH)(*Si)Si(OH) + HF(g) + HF(g) → (*Ge)(*GeH)(*Si)SiF + HF(g) + H₂O(g)", "notation": "A star marks an atom that is bound to the rest of the solid, a dot a dangling bond, and (g) one molecule or atom in the gas.", "surface": "Si₀.₅Ge₀.₅(100), with OH on each dimer's Si and H on its Ge, on alternate sides of the row.", "molecules": ["HF, hydrogen fluoride"], "series": [{"series": "A molecule breaks one of a surface atom's bonds (the etchant: HF; the surface: Si₀.₅Ge₀.₅(100), with OH on each dimer's Si and H on its Ge, on alternate sides of the row; the site: 2; the bond: to OH; the atom's end groups: (OH); the atom's bonds to the solid: 3)", "what_changes": "the proton's relay", "here": "HF"}, {"series": "A molecule breaks one of a surface atom's bonds (the etchant: HF; the proton's relay: HF; the atom's end groups: (OH); the atom's bonds to the solid: 3; the kind of bond: an end group's)", "what_changes": "the surface and its site", "here": "Si₀.₅Ge₀.₅(100), with OH on each dimer's Si and H on its Ge, on alternate sides of the row; site 2; (*Ge)(*GeH)(*Si)Si(OH); bond to OH"}], "method": {"slab": "The slab was cut from the bulk crystal, with 7 atomic layers and an H-capped back. The lowest 2 layers and their H are held. The best arrangements from annealing with the learned potential PET-MAD-S were at most 0.01 eV lower in DFT. For this record DFT relaxed all but the 32 held atoms of the slab's 84 (Ge₂₈Si₂₈H₂₄O₄), in a periodic cell of 11.07 by 11.07 Å at 90° (1.22 nm²) that is 27.5 Å high.", "dft": "Plane-wave PAW DFT, with a cutoff of 570 eV (around which the plane waves fade out), a 2×2 mesh of k-points shifted from Γ by 0.5 and 0.5 of a step, Gaussian smearing of 0.01 eV and a dipole correction. Each gas is one molecule in a box, at the same cutoff. Structures were converged on r²SCAN+rVV10's own forces, to 0.03 eV/Å unless a doubt says otherwise, by our optimiser, in which a learned potential only chooses the next point. Each energy is then a single point with a search for lower electronic states, magnetic ones included. The values in HSE06-D3(BJ), rev-vdW-DF2, RPBE and ωB97M-V are such single points on r²SCAN+rVV10's structures, and not those methods' own minima or saddles. RPBE has no dispersion term, so can put a state that dispersion binds, as it does a large adsorbed molecule, far too high.", "search": "Paths were searched with the potential PET-MAD (PET-MAD-S 1.6, learned from r²SCAN without spin), with D3(BJ) added. From 1 choice of reacting atoms it relaxed 225 poses with the bonds half made, tried to climb from 27 of them to saddles, and drove the bonds from 16 other starts, and found 41 paths, repeats included. 6 of the lowest paths were then tried in DFT. The record gives one that runs downhill from the gas if there is one, and otherwise the lowest, preferring those without side reactions. Each saddle has a negative curvature in DFT, and was followed down on both sides. A lower path, or another reaction altogether, may exist. Any barrier between the gas and the path's start wasn't searched for in DFT. Beside those counts, a second search from 40 new starts, with another learned potential, offered DFT two further paths. The path that is given came from it. The lowest product was also sought by a second search, from new starts. Adsorbed forms were then sought again, by 236 relaxations on PET-MAD, this time also keeping those in which a proton passes to a base. DFT relaxed none of the new forms. DFT also relaxed an adsorbed form that an earlier search had met on this surface, for this step or another. That gave the adsorbed complex.", "clusters": "A value “on a cluster” is the slab's in ωB97M-V, plus the named method's less ωB97M-V's on H12F2Ge2OSi2, which is cut from each structure around the reacting atoms, with H on its 8 cut bonds. A gas is its own cluster. Those runs are the DFT code's, all-electron and scalar-relativistic, with the functionals in x2c-TZVPPall with added diffuse functions, and with no counterpoise correction. CCSD(T) is on restricted Hartree–Fock orbitals, with a frozen core and frozen natural orbitals, in x2c-TZVPPall, and MP2 adds the step to x2c-QZVPPall with diffuse functions, without extrapolating. Whatever the cluster leaves out, such as most of a molecule's binding by dispersion, stays the hybrid's. As a test of the cut, the change from r²SCAN+rVV10 to ωB97M-V in the barrier differs by 0.06 eV between cluster and slab, or 6% of that value.", "zero_point_terms": "They are harmonic, from the vibrations of 11 atoms at and around the reacting bonds, with all the others held.", "warnings": "The optimiser's points go through the program's interface for dynamics, which can warn of a trajectory's energy whenever the search jumps to an unrelated structure. A real change of electronic state at a given structure shows against its single point, and is then listed as a doubt."}, "known_errors": ["Where 17 saddles from the same search were set against experiments, mostly for small molecules on silicon and metals, r²SCAN+rVV10's energy from the gas was off by 0.38 eV on average (70% of their mean size), and too low in 16. Against seven measured activation energies of eliminations from silanes, halodisilanes and germanes in the gas, r²SCAN+rVV10 with zero-point terms was off by 0.18 eV on average (8%), and missed our mark on the changes between like reactions (0.28 eV off, or about 100% of their mean size). On those molecules ωB97M-V (7%) and CCSD(T) (5%) met our marks. The highest step of one atom's removal didn't predict the measured activation energies of eight whole etches of Si and SiO₂, and missed our mark. Three of those, all by halogens or their atoms, had a stage for which no path to a stable product was found, and the other five were off by 0.8 eV on average (about 80%).", "In a random 44 steps with a whole barrier, a harder search from another seed moved that by a mean 0.04 eV (3%), and lowered no highest saddle by over 0.05 eV, but in two it found only a barrier 0.3 or 0.5 eV (5 or 48%) higher. Of eight with a partial or stray path, it lowered one by 1.05 eV (75% of those barriers' mean). Of 11 with no barrier, it gave a saddle in one. ", "Energies are electronic ones, extrapolated to no smearing, with no zero-point, thermal or entropy terms and no spin–orbit coupling. They hold for this slab and coverage, and the slab's size wasn't varied for this case.", "A lower adsorbed form may still lie nearby. "], "doubts": ["The alloy is one random arrangement, with each layer half Ge and every dimer Si–Ge, whereas Ge gathers at a real face."], "reacting_bonds": {"mechanism_searched": "The reacting Si atom gains F, and the O atom from which it parts gains H. The proton goes by way of a second HF, which takes it and gives up one of its own.", "site_and_mechanism": "by a relay", "bonds_to_form": ["Si49–F85", "F87–H86", "O73–H88"], "bonds_to_break": ["F85–H86", "F87–H88", "Si49–O73"]}, "outcome": "One saddle was found on the path. The step's largest rise is from the adsorbed complex to the products apart.", "values": [{"quantity": "barrier", "definition": "The energy of the saddle less that of the adsorbed complex. The path itself starts 0.25 eV above the latter, and no barrier between those two was calculated.", "eV": {"r²SCAN+rVV10": 0.97, "CCSD(T) on a cluster": 1.18, "HSE06-D3(BJ)": 1.09, "rev-vdW-DF2": 0.95, "RPBE": 1.08, "ωB97M-V": 1.03}, "agreement": "The slab's 4 methods with dispersion span 0.14 eV, or 14% of r²SCAN+rVV10's value.", "zero_point_term_to_add_eV": {"r²SCAN+rVV10": -0.04}}, {"quantity": "saddle's energy from the gas", "definition": "The energy of the saddle less that of the reactants apart. It's negative where the saddle lies below the gas's level.", "eV": {"r²SCAN+rVV10": -0.47, "CCSD(T) on a cluster": -0.1, "HSE06-D3(BJ)": -0.23, "rev-vdW-DF2": -0.39, "RPBE": 0.4, "ωB97M-V": -0.3}, "agreement": "The slab's 4 methods with dispersion agree on the sign, and span 0.24 eV, or 51% of r²SCAN+rVV10's value. RPBE, without dispersion, has the opposite sign to r²SCAN+rVV10.", "zero_point_term_to_add_eV": {"r²SCAN+rVV10": 0.13}}, {"quantity": "reverse barrier", "definition": "The energy of the saddle less that of the path's end.", "eV": {"r²SCAN+rVV10": 0.83, "CCSD(T) on a cluster": 1.07, "HSE06-D3(BJ)": 0.9, "rev-vdW-DF2": 0.77, "RPBE": 1.05, "ωB97M-V": 0.94}, "agreement": "The slab's 4 methods with dispersion span 0.17 eV, or 20% of r²SCAN+rVV10's value.", "zero_point_term_to_add_eV": {"r²SCAN+rVV10": -0.05}}, {"quantity": "largest rise", "definition": "Each method's own largest rise from one state to a later one, between the reactants and the products, among the states that it calculated. In r²SCAN+rVV10 it's from the adsorbed complex to the products apart.", "eV": {"r²SCAN+rVV10": 1.03, "CCSD(T) on a cluster": 1.18, "HSE06-D3(BJ)": 1.09, "rev-vdW-DF2": 0.95, "RPBE": 1.08, "ωB97M-V": 1.03}, "agreement": "The slab's 4 methods with dispersion span 0.14 eV, or 14% of r²SCAN+rVV10's value.", "zero_point_term_to_add_eV": {"r²SCAN+rVV10": -0.14}}, {"quantity": "adsorption energy", "definition": "The energy of the adsorbed complex less that of the reactants apart. It's negative where the gas binds, before it reacts. Only places near the reacting sites were searched.", "eV": {"r²SCAN+rVV10": -1.44, "CCSD(T) on a cluster": -1.29, "HSE06-D3(BJ)": -1.31, "rev-vdW-DF2": -1.34, "RPBE": -0.68, "ωB97M-V": -1.33}, "agreement": "The slab's 4 methods with dispersion agree on the sign, and span 0.13 eV, or 9% of r²SCAN+rVV10's value. RPBE, without dispersion, has the same sign as r²SCAN+rVV10.", "zero_point_term_to_add_eV": {"r²SCAN+rVV10": 0.16}}, {"quantity": "reaction energy", "definition": "The energy of the products apart less that of the reactants apart. It's negative where the step releases energy. The surface after was relaxed from this path's end, and may not be in its lowest form.", "eV": {"r²SCAN+rVV10": -0.41, "CCSD(T) on a cluster": -0.38, "HSE06-D3(BJ)": -0.36, "rev-vdW-DF2": -0.39, "RPBE": -0.45, "ωB97M-V": -0.39}, "agreement": "The slab's 4 methods with dispersion agree on the sign, and span 0.05 eV, or 12% of r²SCAN+rVV10's value. RPBE, without dispersion, has the same sign as r²SCAN+rVV10.", "zero_point_term_to_add_eV": {"r²SCAN+rVV10": 0.02}}, {"quantity": "reaction energy before anything leaves", "definition": "The energy of the path's end less that of the reactants apart.", "eV": {"r²SCAN+rVV10": -1.29, "CCSD(T) on a cluster": -1.18, "HSE06-D3(BJ)": -1.13, "rev-vdW-DF2": -1.16, "RPBE": -0.65, "ωB97M-V": -1.24}, "agreement": "The slab's 4 methods with dispersion agree on the sign, and span 0.16 eV, or 12% of r²SCAN+rVV10's value. RPBE, without dispersion, has the same sign as r²SCAN+rVV10.", "zero_point_term_to_add_eV": {"r²SCAN+rVV10": 0.17}}, {"quantity": "desorption energy of what leaves", "definition": "The energy of the products apart less that of the path's end. It includes the surface's relaxation afterwards, and no barrier to it was searched for.", "eV": {"r²SCAN+rVV10": 0.88, "CCSD(T) on a cluster": 0.8, "HSE06-D3(BJ)": 0.77, "rev-vdW-DF2": 0.77, "RPBE": 0.2, "ωB97M-V": 0.84}, "agreement": "The slab's 4 methods with dispersion agree on the sign, and span 0.11 eV, or 12% of r²SCAN+rVV10's value. RPBE, without dispersion, has the same sign as r²SCAN+rVV10.", "zero_point_term_to_add_eV": {"r²SCAN+rVV10": -0.15}}], "rate_constants": {"about": "log₁₀ of rates in s⁻¹ over one saddle at one site, by harmonic transition-state theory. Each takes its method's energies, and r²SCAN+rVV10's quantum vibrations of the atoms that the zero-point terms cover, with those under 50 cm⁻¹ raised to that. The spread is that of the methods with dispersion. It isn't the whole error, since tunnelling, other paths, anharmonic motion and the other atoms' entropy are left out. None is given where a barrier is too low for the theory, or from a molecule that the method binds by under 3kT. They haven't been checked against measurements, and aren't rates of growth or etching.", "tables": [{"of": "From the adsorbed complex over the saddle. The molecule can desorb instead, so this doesn't rank gases by how readily they react.", "rates": [{"celsius": 25, "log10_per_second": {"r²SCAN+rVV10": -4.0, "CCSD(T) on a cluster": -7.6, "HSE06-D3(BJ)": -5.9, "rev-vdW-DF2": -3.5, "RPBE": -5.7, "ωB97M-V": -5.0}, "spread_in_decades": 4.1}, {"celsius": 250, "log10_per_second": {"r²SCAN+rVV10": 2.7, "CCSD(T) on a cluster": 0.7, "HSE06-D3(BJ)": 1.6, "rev-vdW-DF2": 3.0, "RPBE": 1.7, "ωB97M-V": 2.1}, "spread_in_decades": 2.3}, {"celsius": 600, "log10_per_second": {"r²SCAN+rVV10": 6.2, "CCSD(T) on a cluster": 5.0, "HSE06-D3(BJ)": 5.6, "rev-vdW-DF2": 6.4, "RPBE": 5.6, "ωB97M-V": 5.9}, "spread_in_decades": 1.4}]}, {"of": "Backwards from the path's end over the saddle. The molecule can desorb instead, so this doesn't rank gases by how readily they react.", "rates": [{"celsius": 25, "log10_per_second": {"r²SCAN+rVV10": -1.7, "CCSD(T) on a cluster": -5.9, "HSE06-D3(BJ)": -3.0, "rev-vdW-DF2": -0.7, "RPBE": null, "ωB97M-V": -3.6}, "spread_in_decades": 5.2}, {"celsius": 250, "log10_per_second": {"r²SCAN+rVV10": 3.5, "CCSD(T) on a cluster": 1.1, "HSE06-D3(BJ)": 2.8, "rev-vdW-DF2": 4.1, "RPBE": null, "ωB97M-V": 2.4}, "spread_in_decades": 3.0}, {"celsius": 600, "log10_per_second": {"r²SCAN+rVV10": 6.2, "CCSD(T) on a cluster": 4.8, "HSE06-D3(BJ)": 5.7, "rev-vdW-DF2": 6.5, "RPBE": null, "ωB97M-V": 5.6}, "spread_in_decades": 1.7}]}]}, "notes": ["A separate search over sites and conformers found no product of this equation alone that lies more than 0.05 eV below this path's."], "states": {"about": "All of these are r²SCAN+rVV10's, unless a key names another method. An atom's number is its place in the cell, and a bonded neighbour is any atom within about 1.3 times the sum of the covalent radii, which at a saddle can be a mere contact. Energies count from the surface before the step, with any arriving gas far away. An imaginary wavenumber is from DFT's curvature along a direction that the optimiser's model gave, so its size is a lower limit. Stiff vibrations are the harmonic ones above 1300 cm⁻¹, of the atoms around the reacting bonds alone. Bader's charges are left out where their basins were doubtful, and on a slab with covalent bonds between like atoms, where their signs can mislead. Löwdin's are on another scale, and are too positive by the electrons that their orbitals miss, as their mean shows. A slab's gap and edges are those of the whole thin slab at its k-points, surface states and underside included, so they aren't the material's own. Those points omit Γ, so they can overstate even the slab's gap, and serve only to compare states. Where a molecule has no bound empty level, its LUMO is a state of its box. The dipole is the whole cell's, and is positive where its positive end is on top.", "in_order": [{"state": "the surface before the step", "is": "a minimum", "lengths_Å": {"Si49–O73": 1.66}, "stiff_vibrations_per_cm": [2041, 3832], "bonded_neighbours_Å": {"Si49": "O73 1.66, Si42 2.37, Ge41 2.39, Ge52 2.46", "O73": "H74 0.96, Si49 1.66"}, "loewdin_charges_e": {"Si49": 0.67, "O73": -0.74, "mean of all atoms": 0.04}, "gap_eV": {"r²SCAN+rVV10": 1.48, "HSE06-D3(BJ)": 1.89}, "band_edges_from_the_vacuum_eV": {"r²SCAN+rVV10": {"highest_filled": -4.72, "lowest_empty": -3.24}, "HSE06-D3(BJ)": {"highest_filled": -4.98, "lowest_empty": -3.09}}, "dipole_e_Å": 0.23}, {"state": "the first arriving gas", "is": "a molecule of HF", "lengths_Å": {"F85–H86": 0.92}, "stiff_vibrations_per_cm": [4095], "bonded_neighbours_Å": {"F85": "H86 0.92", "H86": "F85 0.92"}, "loewdin_charges_e": {"F85": -0.46, "H86": 0.53, "mean of all atoms": 0.04}, "homo_lumo_gap_eV": {"r²SCAN+rVV10": 9.73, "HSE06-D3(BJ)": 10.74}}, {"state": "the second arriving gas", "is": "a molecule of HF", "lengths_Å": {"F87–H88": 0.92}, "stiff_vibrations_per_cm": [4095], "bonded_neighbours_Å": {"F87": "H88 0.92", "H88": "F87 0.92"}, "loewdin_charges_e": {"F87": -0.46, "H88": 0.53, "mean of all atoms": 0.04}, "homo_lumo_gap_eV": {"r²SCAN+rVV10": 9.73, "HSE06-D3(BJ)": 10.74}}, {"state": "the adsorbed complex", "is": "a minimum off the path, the lowest that was found with the gas whole, which may lie at another site", "energy_eV": -1.44, "lengths_Å": {"F87–H86": 4.71, "F85–H86": 0.97, "F87–H88": 0.97, "H86–O76": 1.54, "H88–O73": 1.58}, "stiff_vibrations_per_cm": [2045, 3060, 3109, 3651], "bonded_neighbours_Å": {"O73": "H74 0.97, Si49 1.69", "O76": "H77 0.96, Si51 1.70", "F85": "H86 0.97", "H86": "F85 0.97", "F87": "H88 0.97", "H88": "F87 0.97"}, "loewdin_charges_e": {"O73": -0.71, "O76": -0.71, "F85": -0.49, "H86": 0.47, "F87": -0.49, "H88": 0.47, "mean of all atoms": 0.03}, "gap_eV": {"r²SCAN+rVV10": 1.46, "HSE06-D3(BJ)": 1.87}, "dipole_e_Å": 0.05}, {"state": "the path's start", "is": "a minimum", "energy_eV": -1.19, "lengths_Å": {"Si49–F85": 3.92, "F87–H86": 1.64, "O73–H88": 1.45, "F85–H86": 0.95, "F87–H88": 0.99, "Si49–O73": 1.71}}, {"state": "the saddle", "is": "a saddle", "energy_eV": -0.47, "lengths_Å": {"Si49–F85": 2.15, "F87–H86": 1.11, "O73–H88": 1.05, "F85–H86": 1.17, "F87–H88": 1.41, "Si49–O73": 1.84}, "angles_deg": {"H86–F85–Si49": 108, "O73–Si49–F85": 75, "F85–H86–F87": 162, "H88–F87–H86": 81, "F87–H88–O73": 160, "Si49–O73–H88": 114}, "imaginary_wavenumber_per_cm": 268, "stiff_vibrations_per_cm": [1419, 1778, 1982, 2458, 3737], "bonded_neighbours_Å": {"Si49": "O73 1.84, F85 2.15, Si42 2.35, Ge41 2.38, Ge52 2.51", "O73": "H74 0.97, H88 1.05, Si49 1.84", "F85": "H86 1.17, Si49 2.15", "H86": "F87 1.11, F85 1.17", "F87": "H86 1.11", "H88": "O73 1.05"}, "loewdin_charges_e": {"Si49": 0.64, "O73": -0.59, "F85": -0.51, "H86": 0.45, "F87": -0.5, "H88": 0.43, "mean of all atoms": 0.03}, "gap_eV": {"r²SCAN+rVV10": 1.45, "HSE06-D3(BJ)": 1.86}, "dipole_e_Å": 0.18}, {"state": "the path's end", "is": "a minimum", "energy_eV": -1.29, "lengths_Å": {"Si49–F85": 1.65, "F87–H86": 0.94, "O73–H88": 0.96, "F85–H86": 1.68, "F87–H88": 2.87, "Si49–O73": 3.28}, "stiff_vibrations_per_cm": [1646, 2097, 3671, 3673, 3846], "bonded_neighbours_Å": {"Si49": "F85 1.65, Si42 2.36, Ge41 2.39, Ge52 2.46", "O73": "H88 0.96, H74 0.97", "F85": "Si49 1.65", "H86": "F87 0.94", "F87": "H86 0.94", "H88": "O73 0.96"}, "loewdin_charges_e": {"Si49": 0.69, "O73": -0.72, "F85": -0.46, "H86": 0.49, "F87": -0.47, "H88": 0.42, "mean of all atoms": 0.04}, "gap_eV": {"r²SCAN+rVV10": 1.47, "HSE06-D3(BJ)": 1.88}, "dipole_e_Å": 0.0}, {"state": "the surface after the step", "is": "a minimum", "lengths_Å": {"Si49–F85": 1.61}, "stiff_vibrations_per_cm": [2072], "bonded_neighbours_Å": {"Si49": "F85 1.61, Si42 2.36, Ge41 2.40, Ge52 2.45", "F85": "Si49 1.61"}, "loewdin_charges_e": {"Si49": 0.73, "F85": -0.48, "mean of all atoms": 0.04}, "gap_eV": {"r²SCAN+rVV10": 1.48, "HSE06-D3(BJ)": 1.89}, "band_edges_from_the_vacuum_eV": {"r²SCAN+rVV10": {"highest_filled": -5.0, "lowest_empty": -3.52}, "HSE06-D3(BJ)": {"highest_filled": -5.26, "lowest_empty": -3.37}}, "dipole_e_Å": 0.03}, {"state": "the first leaving gas", "is": "a molecule of HF", "lengths_Å": {"F87–H86": 0.92}, "stiff_vibrations_per_cm": [4094], "bonded_neighbours_Å": {"H86": "F87 0.92", "F87": "H86 0.92"}, "loewdin_charges_e": {"H86": 0.53, "F87": -0.46, "mean of all atoms": 0.04}, "homo_lumo_gap_eV": {"r²SCAN+rVV10": 9.73, "HSE06-D3(BJ)": 10.74}}, {"state": "the second leaving gas", "is": "a molecule of H₂O", "lengths_Å": {"O73–H88": 0.96}, "stiff_vibrations_per_cm": [1643, 3811, 3914], "bonded_neighbours_Å": {"O73": "H88 0.96, H74 0.96", "H88": "O73 0.96"}, "loewdin_charges_e": {"O73": -0.73, "H88": 0.43, "mean of all atoms": 0.04}, "homo_lumo_gap_eV": {"r²SCAN+rVV10": 7.22, "HSE06-D3(BJ)": 7.97}}]}, "structures": {"about": "Positions in Å of the reacting groups and the atoms that hold them, with the vacuum along +z. The minima and saddles are r²SCAN+rVV10's. The slab is periodic in its plane, so two bonded atoms may be printed a cell apart.", "the path's start": "Ge41 4.21 4.07 13.95; Si42 6.99 6.85 13.86; Si49 6.10 5.02 15.06; Ge52 7.82 3.28 15.14; O73 5.64 5.36 16.67; H74 6.26 5.90 17.17; F85 5.18 8.26 17.07; H86 4.39 7.74 17.09; F87 3.48 6.37 17.12; H88 4.30 5.85 16.95", "the saddle": "Ge41 4.19 4.04 13.89; Si42 7.02 6.87 13.86; Si49 5.94 5.15 15.05; Ge52 7.72 3.38 15.12; O73 5.72 5.09 16.87; H74 6.11 4.31 17.28; F85 4.51 6.70 15.47; H86 3.80 6.30 16.31; F87 3.40 5.71 17.17; H88 4.73 5.25 17.18", "the path's end": "Ge41 4.20 4.07 13.94; Si42 7.00 6.85 13.85; Si49 6.05 5.07 15.07; Ge52 7.79 3.33 15.20; O73 5.48 2.90 17.47; H74 5.43 1.93 17.51; F85 5.54 5.64 16.54; H86 3.90 5.55 16.90; F87 2.99 5.38 17.06; H88 4.68 3.21 17.90"}, "run_times": ["search for the step's paths with the learned potential PET-MAD and D3(BJ) (88 atoms): 2,654 s on 16 vCPUs (AMD EPYC).", "starts for a second search with the learned potential PET-MAD and D3(BJ) (88 atoms): 305 s on 8 vCPUs (AMD EPYC).", "searches for saddles and their ends with a learned potential, and not DFT (88 atoms): 134 s on one shared H100.", "single points on a second search's paths with the learned potential PET-MAD and D3(BJ) (88 atoms): 80 s on 4 vCPUs (Intel Xeon).", "r²SCAN+rVV10 relaxation, with the learned potential PET-MAD choosing the steps, 10 runs (83 to 88 atoms): 49 to 308 s each on 16 vCPUs (AMD EPYC, AMD EPYC 9755, Intel Xeon).", "r²SCAN+rVV10 single point, with a search for lower electronic states, 13 runs (83 to 88 atoms): 121 to 349 s each on 16 vCPUs (AMD EPYC, AMD EPYC 9755, Intel Xeon, Intel Xeon 6975P-C).", "r²SCAN+rVV10 relaxation of a molecule in the DFT code, with the learned potential PET-MAD choosing the steps, 3 runs (2 to 3 atoms): 11 to 36 s each on 8 vCPUs (AMD EPYC, Intel Xeon).", "r²SCAN+rVV10 single point of a molecule in the DFT code, with a search for lower electronic states, 3 runs (2 to 3 atoms): 17 to 39 s each on 8 vCPUs (AMD EPYC, Intel Xeon).", "r²SCAN+rVV10 search for saddles and their ends in the DFT code, with the learned potential PET-MAD choosing the steps (88 atoms): 3,108 s on 16 vCPUs (Intel Xeon).", "search for the lowest product with the learned potential PET-MAD and D3(BJ), 2 runs (86 to 88 atoms): 137 to 148 s each on 16 vCPUs (AMD EPYC).", "first guesses at the step's saddles with the learned potential PET-MAD and D3(BJ) (86 atoms): 364 s on 16 vCPUs (AMD EPYC).", "relaxations with a learned potential, and not DFT (83 atoms): 14 s on one shared H100.", "checks of the proposed structures with the learned potential PET-MAD and D3(BJ) (86 atoms): 23 s on 8 vCPUs (AMD EPYC).", "rev-vdW-DF2 single point of a molecule in the DFT code, with a search for lower electronic states, 3 runs (2 to 3 atoms): 9 to 16 s each on 8 vCPUs (AMD EPYC, AMD EPYC 9755).", "RPBE single point of a molecule in the DFT code, with a search for lower electronic states, 3 runs (2 to 3 atoms): 6 to 12 s each on 8 vCPUs (AMD EPYC, AMD EPYC 9755).", "HSE06-D3(BJ) single point of a molecule in the DFT code, with a search for lower electronic states, 3 runs (2 to 3 atoms): 12 to 23 s each on 8 vCPUs (AMD EPYC, AMD EPYC 9755).", "ωB97M-V single point of a molecule in the DFT code, with a search for lower electronic states, 3 runs (2 to 3 atoms): 30 to 89 s each on 8 vCPUs (AMD EPYC, AMD EPYC 9755).", "rev-vdW-DF2 single point, with a search for lower electronic states (84 atoms): 221 s on 16 vCPUs (Intel Xeon).", "RPBE single point, with a search for lower electronic states (84 atoms): 131 s on 16 vCPUs (AMD EPYC 9755).", "HSE06-D3(BJ) single point, with a search for lower electronic states (84 atoms): 1,466 s on 16 vCPUs (AMD EPYC 9755).", "ωB97M-V single point, with a search for lower electronic states (84 atoms): 4,536 s on 16 vCPUs (AMD EPYC 9755).", "rev-vdW-DF2 single points on 4 structures in the DFT code, with a search for lower electronic states (88 atoms): 815 s on 16 vCPUs (AMD EPYC 9755).", "RPBE single points on 4 structures in the DFT code, with a search for lower electronic states (88 atoms): 532 s on 16 vCPUs (AMD EPYC 9755).", "HSE06-D3(BJ) single points on 4 structures in the DFT code, with a search for lower electronic states (88 atoms): 78 s on one H100.", "ωB97M-V single points on 4 structures in the DFT code, with a search for lower electronic states (88 atoms): 239 s on one H100.", "r²SCAN+rVV10 force constants by finite differences in the DFT code, 5 runs (83 to 88 atoms): 1,072 to 2,662 s each on 16 vCPUs (AMD EPYC 9755, Intel Xeon).", "r²SCAN+rVV10 force constants by finite differences in the DFT code, 3 runs (2 to 3 atoms): 25 to 68 s each on 8 vCPUs (AMD EPYC, AMD EPYC 9755).", "search for adsorbed complexes with the learned potential PET-MAD and D3(BJ), 2 runs (88 atoms): 370 to 385 s each on 16 vCPUs (Intel Xeon).", "single points of a molecule or a capped cluster in HSE06-D3(BJ), ωB97M-V, r²SCAN+rVV10, in a triple-zeta basis, in the DFT code, 8 runs (2 to 19 atoms): 3 to 39 s each on 8 vCPUs (AMD EPYC, AMD EPYC 9755, Intel Xeon).", "CCSD(T) of a molecule or a capped cluster in a triple-zeta basis, with MP2 in a quadruple-zeta one, in the DFT code, 5 runs (14 to 19 atoms): 41 to 127 s each on 16 vCPUs (AMD EPYC, AMD EPYC 9755, Intel Xeon).", "CCSD(T) of a molecule or a capped cluster in a triple-zeta basis, with MP2 in a quadruple-zeta one, in the DFT code, 3 runs (2 to 3 atoms): 4 to 10 s each on 8 vCPUs (AMD EPYC, Intel Xeon)."]}